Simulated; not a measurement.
{"formula": "Sr2ScAlS5", "space_group": "Cmc2_1", "property": "Seebeck coefficient against doping and temperature", "of": {"carriers": "electrons"}, "method": {"name": "Boltzmann equation at a constant relaxation time, on HSE06's bands with spin–orbit coupling, as our own script fitted them to its levels and r²SCAN's", "program": "The DFT code and BoltzTraP2 26.3.1", "known_error": "In our only tests with gaps over 1 eV in r²SCAN, on three oxides and TiCoSb, whose gaps reach 2.2 eV, it fell short of all 14 measured coefficients, typically by a third. Our checks add no k-points between the lines that a note describes, so a value can occasionally be off by several times what they show, above all where many bands cross near an edge, as in a supercell."}, "notes": ["Each mass is that of one parabolic band with as many electrons and the same conductivity or Seebeck coefficient.", "While one sign of carrier conducts, the coefficient depends on how the relaxation time changes with energy, and not on its length. The second set of values has scattering in proportion to the density of states, which in doped crystals missed measurements by more, nearly always falling short, and sometimes had the wrong sign.", "The highest power factor is sought among the dopings of 10¹⁷ to 10²¹ per cm³ that give the coefficient the carriers' own sign, and leave the Fermi level within 0.5 eV of the gap.", "Doping only moves the Fermi level in the static crystal's bands, which is crude at 10²¹ per cm³. Phonon drag and polarons are left out, and whether the crystal can be so doped or so heated isn't calculated.", "The remaining notes are on the crystal's structure and ground state.", "The gap in r²SCAN is typically 20 to 30% too narrow, by our tests."], "caution": "Some of these results are doubtful; see the notes after them.", "values": {"net_doping_per_cm3": [1e+18, 1e+19, 1e+20, 1e+21], "seebeck_coefficient_microvolt_per_K": {"300 K": [-449, -256, -99, -15], "600 K": [-544, -348, -165, -32], "900 K": [-595, -398, -206, -49]}, "seebeck_coefficient_with_scattering_by_density_of_states_microvolt_per_K": {"300 K": [-394, -203, -57, -4], "600 K": [-488, -292, -120, -5], "900 K": [-544, -347, -163, -15]}, "seebeck_coefficient_by_axis_microvolt_per_K": {"a": {"300 K": [-452, -259, -103, -19], "600 K": [-550, -354, -171, -41], "900 K": [-602, -405, -213, -61]}, "b": {"300 K": [-429, -234, -59, null], "600 K": [-494, -296, -101, null], "900 K": [-528, -329, -131, null]}, "c": {"300 K": [-449, -257, -101, -9], "600 K": [-546, -349, -166, -14], "900 K": [-594, -396, -204, -24]}}, "conductivity_over_relaxation_time_1e18_per_ohm_m_s": {"300 K": [0.048, 0.47, 4.4, 29], "600 K": [0.044, 0.43, 4.1, 29], "900 K": [0.04, 0.4, 3.8, 27]}, "conductivity_over_relaxation_time_by_axis_1e18_per_ohm_m_s": {"a": {"300 K": [0.082, 0.81, 7.8, 59], "600 K": [0.077, 0.77, 7.5, 58], "900 K": [0.073, 0.73, 7.1, 57]}, "b": {"300 K": [0.014, 0.14, 1.0, null], "600 K": [0.01, 0.097, 0.73, null], "900 K": [0.007, 0.068, 0.54, null]}, "c": {"300 K": [0.047, 0.46, 4.4, 28], "600 K": [0.043, 0.43, 4.1, 27], "900 K": [0.04, 0.4, 3.8, 24]}}, "fermi_level_above_the_conduction_band_bottom_eV": {"300 K": [-0.07, 0.0, 0.1, 0.43], "600 K": [-0.2, -0.08, 0.07, 0.43], "900 K": [-0.35, -0.17, 0.03, 0.41]}, "conductivity_mass_in_electron_masses": {"300 K": [0.59, 0.6, 0.64, 0.96], "600 K": [0.65, 0.65, 0.69, 0.99], "900 K": [0.7, 0.71, 0.74, 1.0]}, "seebeck_mass_in_electron_masses": {"300 K": [0.71, 0.71, 0.77, 0.51], "600 K": [0.74, 0.74, 0.76, 0.53], "900 K": [0.73, 0.73, 0.73, 0.55]}, "highest_power_factor_over_relaxation_time_1e10_W_per_m_K2_s": {"300 K": 4.4, "600 K": 11, "900 K": 17}, "doping_at_that_power_factor_per_cm3": {"300 K": 6e+19, "600 K": 1e+20, "900 K": 2e+20}, "seebeck_coefficient_at_that_power_factor_microvolt_per_K": {"300 K": -124, "600 K": -149, "900 K": -162}, "gap_of_these_bands_eV": 2.95}, "structure": {"cell": {"a": 3.864, "b": 17.317, "c": 12.316}, "sites": [["Sr", "4a", 0, 0.1164, 0], ["Sr", "4a", 0, 0.1298, 0.3616], ["Sc", "4a", 0, 0.2101, 0.6544], ["Al", "4a", 0, 0.4393, 0.2479], ["S", "4a", 0, 0.0495, 0.647], ["S", "4a", 0, 0.2919, 0.0176], ["S", "4a", 0, 0.3132, 0.3019], ["S", "4a", 0, 0.3516, 0.6769], ["S", "4a", 0, 0.5007, 0.4039]], "relaxed_in": "r²SCAN", "starting_structure": "a calculated one from the Alexandria database"}, "ground_state": {"method": "r²SCAN", "program": "dft", "energy_above_hull_meV_per_atom": 12, "magnetic_order": "none"}, "notes_on_the_results": {"notes": ["The bands are r²SCAN's, corrected by a fit to HSE06's own levels at 36 k-points. Near the edges the fit misses a point that is left out of it by about 3 meV, on average.", "The bands have a gap of 2.95 eV, against a gap of 2.31 eV in r²SCAN with spin–orbit coupling.", "The sums count the calculated bands' states within 1.2 eV of the band edges, with BoltzTraP2's limit on the Fermi function's argument (fd._FD_XMAX) set to 60. For the second set, our script finds the mean squared velocity at each energy in bins of 0.005 meV, on up to eight randomly shifted k-meshes.", "BoltzTraP2 interpolated the bands from 238 k-points that symmetry leaves distinct, and misses further points near the edges by about 1 meV. The crystal's lattice planes lie up to 12.3 Å apart, so each k-point near a band edge was put on a line of 12 across the zone, at right angles to those planes. As a check, the sums were repeated with lines of half as many, and with a Fourier series that is smoother from one line to the next, each time with other random shifts. That changes the given tables of Seebeck coefficients and conductivities by 4% or less, with a coefficient's size taken as at least 86 μV/K and at most 500. The values along an axis are null wherever it conducts under 2% as well as the best, since the fit's errors of a few meV can exceed the bands' own dispersion along it.", "The values without an axis are for grains of all orientations side by side. It can conduct under 5% as well along b as it does at best, so the coefficient there is of little use."]}, "run_times": {"this_property": ["r²SCAN+SOC single point with band energies, 6 runs (18 atoms, 24 k-points): from 11 s (bands at 6 k-points) to 1.7 min (bands at 62 k-points) on 16 vCPUs, summing to 5.5 min.", "Gaussian-process model of a hybrid's correction to the bands, 3 runs: 1 to 3 s each on 4 vCPUs (AMD EPYC), summing to 6 s.", "HSE06+SOC single point with band energies, 2 runs (18 atoms, 10 k-points, light settings): 4.0 min (bands at 12 k-points) and 8.4 min (bands at 18 k-points) on 16 vCPUs (Intel Xeon).", "r²SCAN+SOC single point with band energies, 2 runs (18 atoms, 24 k-points): 87 s (bands at 71 k-points) and 91 s (bands at 70 k-points) on 16 vCPUs (Intel Xeon).", "BoltzTraP2, band interpolation and Boltzmann transport, 3 runs (18 atoms, 36 bands): from 19 s (238 irreducible k-points) to 26 s (178 irreducible k-points) on 4 vCPUs (AMD EPYC), summing to 68 s.", "Together these used 5.7 vCPU-hours."]}}